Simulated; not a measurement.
{"step": "2 NH* → NH2* + N*", "face": "Ru(10-11)", "about": "Part of a network of reactions for the thermal atomic layer deposition of Ru on itself. The slab was cut from the crystal at rev-vdW-DF2's lattice (a = 2.711, c = 4.276 Å), and is 6.5 Å thick, with its lowest 50% of atoms held. In rev-vdW-DF2 its surface energy is 10% above that of the lowest face that was tried, (0001). In rev-vdW-DF2's tests of this slab with Cl, CO and an adatom, a finer k-mesh than the energies' moved an energy of adsorption by up to 0.02 eV (1.0%), a wider cell (where the site was the same) by 0.008 eV (0.4%), and more held layers by 0.09 eV (4.8%), where the percentages are of those energies' mean size.", "method": "Plane-wave PAW DFT in our DFT code. rev-vdW-DF2 made the structures and vibrations, from starts that learned potentials proposed, and r²SCAN+rVV10, optB88-vdW and RPBE are single points on those structures. optB88-vdW is close kin to rev-vdW-DF2, so their agreement shows little, and RPBE has no dispersion, so it binds large fragments too weakly. A star marks what is adsorbed. Each fragment is alone in its cell on a clean face, where a film that grows is crowded and rough. Energies are electronic, with no zero-point energy unless they say so. The slab is Ru56, with its lowest 28 atoms held, in a cell of 0.93 nm² by 22.5 Å, with a dipole correction. Its k-mesh is 2×2 shifted for structures and 3×3 for energies, which are extrapolated from a Gaussian smearing of 0.2 eV. Each energy had a search for lower electronic states. rev-vdW-DF2's also tested for a magnet, and the other methods have spin only where it found one. Wavenumbers are with the slab held still, so by the reduced mass the stretch of a bond to one of its atoms is too low, by up to about half where that atom is much the lighter. Reactants and products are each at their lowest found, and apart, from runs that aren't among those timed here. Atoms count as bonded within 1.22 times the sum of their covalent radii plus 0.1 Å, and hollows of different stacking aren't told apart.", "search": "The learned potential PET-MAD began 18 scans and 40 guesses with the bonds half made, and refined the lowest, which it also tried at 24 other places. Another learned potential climbed from 32 copies of the lowest tops. DFT tried 2 of the lowest paths, and a lower one may exist. Moves between sites and conformers are taken to be faster than the step. One calculator jumped between all these structures, which is the likely cause of any warning on its trajectory's energy.", "known_errors": ["Against 15 barriers of small molecules on Ru, Rh, Ir and NiAl, derived from measurements (three are those of functionals that match molecular beams, one of them RPBE), the mean absolute error was 0.41 eV (46% of the mean size) in rev-vdW-DF2, 0.50 (55%) in r²SCAN+rVV10, 0.35 (39%) in optB88-vdW and 0.16 (18%) in RPBE. On average rev-vdW-DF2 put the 7 from the gas 0.56 eV (77%) too low, the 5 splittings on the surface 0.29 eV (31%) too low and the 3 recombinations 0.28 eV (22%) too high. In rev-vdW-DF2, 29 differences between them of over 0.2 eV (0.87 on average) were 58% off, and 86% had the right sign. So rev-vdW-DF2 missed our pass mark (0.2 eV and 25%, with differences under 50% off and 85% right in sign). RPBE met it. Trends between faces are barely tested. No measured case had a halogen, a precursor or a large ligand, or was on Mo or a silicide.", "A random 162 steps were searched again on PET-MAD alone, about three times as hard and from another seed. In rev-vdW-DF2 its top was over 0.1 eV lower (about 14% of a typical barrier) in 24, and that much higher in 11. Only 10 of the lower ones were converged saddles that lead to the products, and those were at most 0.5 eV lower.", "As a test of the program alone, VASP made r²SCAN+rVV10 single points on the same structures for 1099 steps of smaller fragments without spin. Its barriers differed from our DFT code's by a mean 0.004 eV (0.6% of their mean size), and by at most 0.03."], "outcome": "The top is a saddle that was converged on DFT's forces, with a negative curvature along its mode. DFT relaxations from its two sides gave the structures before and after it. Those could stop at 0.05 eV/Å, so either may be a shelf and no true minimum.", "top_above_the_reactants_eV": {"rev-vdW-DF2": 1.83, "r²SCAN+rVV10": 1.94, "optB88-vdW": 1.79, "RPBE": 1.73, "range": "0.21 eV, 12% of their mean size (0.15 eV without RPBE)"}, "reaction_energy_eV": {"rev-vdW-DF2": 0.61, "r²SCAN+rVV10": 0.65, "optB88-vdW": 0.56, "RPBE": 0.45, "range": "0.20 eV, 35% of their mean size (0.09 eV without RPBE)", "signs": "agree"}, "rates": {"about": "By transition-state theory, at kT/h over the highest in free energy of the top and the two sides, with no tunnelling, diffusion or count of equivalent paths. Where two fragments meet, a constant is per site, and is to be multiplied by both coverages. The adsorbate's atoms vibrate harmonically on a rigid slab, with imaginary modes and those under 50 cm⁻¹ raised to that, which understates the entropy of what is loosely bound.", "°C": [200, 300, 400], "forward": {"rev-vdW-DF2_zero_point_change_to_the_top_eV": -0.15, "rev-vdW-DF2_prefactor_over_the_top_at_300_°C_per_s": "7.5e+12", "log10_rate_constant_per_s": {"rev-vdW-DF2": [-5.1, -1.9, 0.3], "r²SCAN+rVV10": [-6.3, -2.9, -0.5], "optB88-vdW": [-4.7, -1.6, 0.6], "RPBE": [-4.0, -1.0, 1.1], "range": [2.3, 1.9, 1.6], "range_without_RPBE": [1.6, 1.3, 1.1]}}, "backward": {"rev-vdW-DF2_zero_point_change_to_the_top_eV": -0.16, "rev-vdW-DF2_prefactor_over_the_top_at_300_°C_per_s": "3.8e+12", "log10_rate_constant_per_s": {"rev-vdW-DF2": [1.3, 3.3, 4.7], "r²SCAN+rVV10": [0.5, 2.7, 4.2], "optB88-vdW": [1.1, 3.2, 4.6], "RPBE": [0.6, 2.7, 4.2], "range": [0.8, 0.6, 0.5], "range_without_RPBE": [0.8, 0.6, 0.5]}}}, "in_rev-vdW-DF2": {"apart": {"NH*": "N to 4 Ru", "NH2*": "N to 2 Ru", "N*": "N to 4 Ru"}, "along_the_path": {"before": {"eV_against_the_top_on_the_structures_mesh": -1.59, "parting_N1–H2_Å": 1.03, "forming_H2–N3_Å": 4.13, "bonded": "N to 3 Ru (×2)"}, "top": {"eV_against_the_top_on_the_structures_mesh": 0.0, "parting_N1–H2_Å": 1.21, "forming_H2–N3_Å": 1.46, "bonded": "N to 3 Ru; N to 2 Ru"}, "after": {"eV_against_the_top_on_the_structures_mesh": -1.03, "parting_N1–H2_Å": 2.29, "forming_H2–N3_Å": 1.03, "bonded": "N to 3 Ru; N to 2 Ru"}}, "at_the_top": {"bonds_to_the_slab_Å": {"N1–Ru(s)": [1.96, 1.96, 2.11], "N3–Ru(s)": [2.01, 2.01]}, "own_bonds_Å": {"N1–H2": 1.21, "N3–H4": 1.03}, "bader_charge_e": -1.19, "bader_charges_e": {"N1": -0.99, "H2": 0.46, "N3": -1.03, "H4": 0.37}, "work_function_eV": {"clean": 5.2, "with_it": 4.93}, "d_band_centre_of_the_bonded_atoms_when_clean_eV": -1.38, "largest_move_of_a_slab_atom_Å": 0.12, "wavenumbers_cm-1": "1392i 251 387 428 485 525 563 646 702 1019 1479 3312", "structure_Å": "N1 0.00 0.00 1.02; H2 -1.05 0.00 1.61; N3 -2.51 0.00 1.47; H4 -3.02 0.00 2.37; Ru(s) -0.29 1.46 -0.27; Ru(s) -0.30 -1.46 -0.26; Ru(s) 1.89 0.00 0.08; Ru(s) -2.96 1.40 0.11; Ru(s) -2.96 -1.41 0.11"}}, "run_times": ["a search for a fragment's poses with the learned potential PET-MAD (58 atoms): 52 s on 16 vCPUs (AMD EPYC).", "a search for a step's saddles with the learned potential PET-MAD (60 atoms): 1,260 s on 16 vCPUs (AMD EPYC 9755).", "rev-vdW-DF2 search for a saddle and its ends in our DFT code, with the learned potential PET-MAD choosing the steps (60 atoms): 716 s on 16 vCPUs (AMD EPYC 9755).", "rev-vdW-DF2 relaxation of a slab in our DFT code (56 atoms): 27 s on 16 vCPUs (AMD EPYC).", "rev-vdW-DF2 single point on a slab in our DFT code, with a search for lower electronic states, 3 runs (56 to 60 atoms): 19 to 374 s each on 16 vCPUs (AMD EPYC, AMD EPYC 9755).", "r²SCAN+rVV10 single point on a slab in our DFT code, with a search for lower electronic states, 2 runs (56 to 60 atoms): 134 to 271 s each on 16 vCPUs (AMD EPYC, AMD EPYC 9755).", "optB88-vdW single point on a slab in our DFT code, with a search for lower electronic states, 2 runs (56 to 60 atoms): 45 to 74 s each on 16 vCPUs (AMD EPYC, AMD EPYC 9755).", "RPBE single point on a slab in our DFT code, with a search for lower electronic states, 2 runs (56 to 60 atoms): 48 to 65 s each on 16 vCPUs (AMD EPYC 9755, Intel Xeon).", "searches for saddles and their ends with a learned potential, and not DFT (60 atoms): 13 s on one shared H100.", "rev-vdW-DF2 force constants of an adsorbate by finite differences in our DFT code (60 atoms): 512 s on 16 vCPUs (AMD EPYC 9755)."]}